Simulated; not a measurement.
{"material": "amorphous SiO₂/largely crystalline HfO₂ with an oxide layer of 75% C and 25% Dy", "family": "dipole layers between amorphous silica and largely crystalline hafnia", "design": {"dopant": "Dy", "codopant": "C", "share": 75}, "added_cations_1e14_per_cm2": {"C": 5.44, "Dy": 1.81}, "method": "Learned potentials made this structure. NEP89 quenched the two films, and PET-MAD relaxed them, and then, with every mass set to 25 u, melted the middle of the stack at 5000 K, held it at 3200 K for 4.5 ps, cooled it to 1400 K in 9 ps and then to 100 K, and relaxed it. r²SCAN in our DFT code at 500 eV (PAW, Γ point, dipole correction) then relaxed it for up to 12 steps, towards 0.12 eV/Å. Atoms tagged 0 stayed where the potentials put them, and those tagged 2 moved as one body. The undoped stacks' and crystalline oxides' values were calculated beforehand in our DFT code, with the same PAW files. A threshold shift is the vacuum step of a blank, which is the same stack with a layer of HfO₂, less this stack's. The learned potential is poor for open 4f shells, so it melted Y in place of Dy, and only the DFT relaxation tells the two apart. There Dy is trivalent, with its 4f electrons held in the core, so their levels are left out of the gap. In trials with C alone, no chain of bonds joined the silica to the hafnia in 12 of 16 cells. The shift of such a cell is that of two separate faces with the oxide between them, and not of a bonded gate stack. About half of the carbon was free CO₂.", "check_against_measurements": "This method missed its check: for six elements, differences between mean shifts were 0.32 V off, where 0.25 was allowed and predicting no change gives 0.44. That supports a large change's direction, and not its size. The other quantities are unchecked. No measured shift was compared for C. Measured with Dy alone, in other stacks: about −0.25 V from a 1 nm cap, of which an unknown share reached the interface (Van Elshocht et al., Journal of Vacuum Science and Technology B 27, 209, 2009).", "limits": "There is no silicon channel, gate metal or fixed charge, and the layer was put at the interface by hand. The potentials have no explicit long-range electrostatics. PET-MAD's energies favour large dipoles more than r²SCAN's do, so it probably exaggerates differences between layers. The slab's free faces can set its gap. The melt's height is fixed by an assumed volume for each oxide, which the added thickness mostly repeats.", "note": "This is one small glass. Its step scatters from glass to glass by 0.6 to 1.2 V, depending on the layer, so only the mean of many is a prediction. A state's shares are as our DFT code divides it among the atoms, and another division would give other shares.", "caution": "Some of these results are doubtful; see the notes after them.", "zero_of_the_shifts": "The blank only adds HfO₂ to HfO₂, which should shift nothing, yet its vacuum step lies 0.26 ± 0.05 V from that of the stack with no layer, for an unknown cause. So the zero of these shifts is unsure by about that much, and those from the blank were mostly more negative than the measured ones.", "r2SCAN": {"vacuum_step_hafnia_less_silica_eV": -1.907, "slab_gap_eV": 4.097, "highest_filled_state_shares": {"Si": 0.0, "O": 0.95, "Hf": 0.04, "C": 0.0, "Dy": 0.01}, "lowest_empty_state_shares": {"Si": 0.0, "O": 0.4, "Hf": 0.6, "C": 0.0, "Dy": 0.0}, "threshold_shift_V": -0.185, "largest_force_left_eV_per_angstrom": 0.079, "dopants": {"C": {"effective_coordination_number": 2.43, "oxygen_bond_angstrom": 1.217, "share_of_its_oxygens_on_Si": 0.0, "share_of_its_oxygens_on_Hf": 0.36}, "Dy": {"effective_coordination_number": 6.11, "oxygen_bond_angstrom": 2.297, "share_of_its_oxygens_on_Si": 0.0, "share_of_its_oxygens_on_Hf": 0.75}}, "Si_O_Si_bridges": 47, "oxygens_on_one_Si": 2, "O_O_bonds": 0}, "structure_from_the_learned_potentials": {"cell_angstrom": [10.5, 10.5, 30.0], "elements": "Si O Si Si Si O O O O Si O O Si O O O O O Si O O Si O O Si Si O Si O Si O O O O Si O O Si O Si O O O Si Si O Si Si Si O Si O O O Si O O O O O O O O Si O O O O O Si O O O Hf Hf Hf Hf Hf Hf O Hf O Hf O O O O O Hf Hf O O O O Hf O O O Hf O O O O O Hf O O O O Hf Hf Hf Hf O O O O O O O O Hf O Hf O O O Hf O O O O Hf O O O O Hf O Hf O O Hf O C O O O Dy C C O O O O C O Dy O O O O C C O O O", "tags": "11110110001110111110001100100110001001000111100100111100011001000011011112122121111121212221122221111212121121221211221111211221112211222222122211111111111111111111111", "positions_angstrom": [[9.665, 8.939, 11.807], [8.749, 10.271, 11.903], [6.226, 7.631, 11.863], [2.32, 7.295, 9.414], [8.864, 7.868, 6.334], [10.13, 2.104, 11.826], [1.535, 6.099, 10.178], [5.533, 2.681, 6.672], [7.373, 4.471, 6.032], [2.384, 2.802, 8.887], [3.16, 9.613, 12.684], [9.239, 3.907, 10.276], [4.741, 4.984, 11.658], [10.433, 10.126, 8.562], [4.64, 10.154, 10.486], [8.733, 1.226, 9.757], [9.246, 8.121, 10.425], [3.203, 1.658, 9.658], [8.034, 7.516, 9.482], [9.747, 3.645, 5.383], [7.304, 3.575, 8.476], [9.928, 2.061, 5.763], [5.054, 6.514, 12.04], [0.708, 9.414, 11.712], [4.35, 5.27, 8.792], [6.373, 3.944, 7.182], [2.696, 8.445, 10.451], [0.784, 9.171, 7.55], [3.167, 4.187, 8.672], [1.786, 5.693, 11.737], [0.616, 4.595, 12.044], [6.188, 0.344, 5.653], [8.029, 0.079, 7.498], [1.421, 7.861, 8.236], [0.084, 3.436, 11.016], [2.064, 2.247, 7.424], [4.922, 0.519, 8.005], [5.924, 2.232, 11.814], [10.311, 8.581, 6.413], [8.949, 4.845, 6.164], [3.718, 6.763, 8.871], [1.853, 7.12, 12.541], [9.612, 8.233, 13.252], [8.508, 4.533, 9.014], [4.643, 0.946, 9.541], [1.906, 10.106, 6.867], [2.13, 1.106, 6.291], [8.783, 1.29, 11.384], [5.07, 1.144, 6.505], [5.334, 5.141, 7.523], [4.61, 10.109, 12.109], [5.84, 9.57, 16.672], [5.677, 2.007, 10.215], [7.952, 5.919, 9.572], [7.746, 10.481, 5.892], [3.649, 1.097, 5.707], [9.071, 6.394, 5.659], [5.171, 4.883, 10.107], [5.485, 3.711, 12.348], [9.815, 1.931, 7.392], [0.899, 1.515, 5.292], [5.041, 1.101, 12.621], [9.45, 4.824, 7.721], [9.256, 0.728, 8.331], [8.181, 7.773, 7.819], [7.981, 8.925, 5.453], [3.149, 4.83, 11.922], [7.508, 2.04, 12.038], [8.751, 1.072, 5.175], [2.097, 8.639, 11.932], [6.674, 7.942, 10.301], [1.12, 3.085, 9.837], [4.274, 4.507, 15.763], [7.105, 9.115, 24.395], [8.939, 9.134, 17.983], [8.855, 6.531, 23.297], [5.353, 1.28, 23.294], [0.228, 7.838, 20.582], [5.353, 6.529, 23.298], [8.838, 8.743, 16.114], [3.424, 5.552, 20.718], [8.414, 1.177, 21.113], [8.788, 5.925, 19.16], [9.269, 9.131, 20.847], [1.852, 10.41, 24.765], [10.133, 7.661, 18.678], [0.108, 5.123, 22.817], [1.715, 6.567, 21.265], [0.104, 9.118, 24.396], [1.853, 6.53, 23.301], [0.101, 10.372, 22.812], [2.094, 1.119, 21.207], [8.667, 3.911, 20.176], [3.602, 10.367, 22.81], [0.104, 3.866, 24.398], [7.105, 2.393, 23.006], [1.852, 2.716, 24.822], [2.18, 3.858, 20.973], [8.663, 1.903, 19.231], [0.688, 3.422, 15.213], [7.521, 0.022, 18.86], [8.855, 7.967, 24.823], [6.369, 7.77, 15.473], [5.353, 10.408, 24.767], [3.533, 2.347, 20.408], [0.105, 7.648, 23.006], [8.904, 2.557, 17.197], [7.645, 7.906, 19.028], [8.852, 10.409, 24.771], [1.236, 0.745, 19.4], [8.855, 1.28, 23.296], [3.604, 9.116, 24.395], [8.261, 7.619, 14.521], [1.854, 7.97, 24.825], [5.712, 8.819, 20.775], [5.322, 6.095, 21.229], [7.106, 10.366, 22.811], [3.603, 7.642, 23.009], [4.399, 4.09, 19.761], [9.154, 6.458, 21.104], [0.095, 2.322, 19.902], [3.658, 9.297, 20.734], [0.103, 2.4, 23.003], [7.509, 9.851, 20.817], [1.658, 9.269, 20.138], [7.105, 7.642, 23.007], [8.851, 5.158, 24.768], [5.791, 7.194, 19.419], [8.828, 5.72, 14.987], [4.252, 2.286, 16.411], [5.354, 2.716, 24.82], [3.6, 5.115, 22.814], [0.183, 4.141, 20.822], [5.305, 1.845, 21.254], [7.101, 5.116, 22.812], [3.603, 2.393, 23.007], [5.352, 5.157, 24.77], [3.602, 3.864, 24.398], [8.855, 2.717, 24.824], [1.851, 1.282, 23.292], [7.372, 7.107, 12.826], [5.354, 7.967, 24.821], [7.104, 3.864, 24.396], [1.854, 5.159, 24.777], [7.951, 2.68, 16.402], [1.439, 0.362, 15.756], [5.349, 7.539, 17.43], [3.727, 7.43, 19.762], [6.484, 3.866, 20.719], [8.55, 4.948, 15.952], [0.435, 0.576, 15.212], [5.7, 9.013, 12.534], [8.722, 5.228, 17.143], [1.504, 5.57, 14.923], [2.6, 1.912, 18.679], [5.857, 8.305, 16.517], [9.926, 0.781, 14.687], [5.651, 0.913, 17.917], [7.998, 3.793, 15.547], [6.983, 1.946, 16.218], [4.183, 0.127, 19.479], [6.739, 2.477, 18.971], [1.094, 4.497, 15.061], [4.275, 3.404, 16.081], [0.245, 5.266, 19.298], [6.808, 5.493, 19.202], [10.042, 0.287, 18.372]]}, "structure_after_r2SCAN": {"cell_angstrom": [10.5, 10.5, 30.0], "elements": "Si O Si Si Si O O O O Si O O Si O O O O O Si O O Si O O Si Si O Si O Si O O O O Si O O Si O Si O O O Si Si O Si Si Si O Si O O O Si O O O O O O O O Si O O O O O Si O O O Hf Hf Hf Hf Hf Hf O Hf O Hf O O O O O Hf Hf O O O O Hf O O O Hf O O O O O Hf O O O O Hf Hf Hf Hf O O O O O O O O Hf O Hf O O O Hf O O O O Hf O O O O Hf O Hf O O Hf O C O O O Dy C C O O O O C O Dy O O O O C C O O O", "tags": "11110110001110111110001100100110001001000111100100111100011001000011011112122121111121212221122221111212121121221211221111211221112211222222122211111111111111111111111", "positions_angstrom": [[9.713, 8.865, 11.766], [8.827, 10.212, 11.938], [6.239, 7.563, 11.768], [2.32, 7.291, 9.411], [8.864, 7.868, 6.334], [10.148, 2.079, 11.83], [1.54, 6.102, 10.191], [5.533, 2.681, 6.672], [7.373, 4.471, 6.032], [2.384, 2.802, 8.887], [3.241, 9.545, 12.703], [9.248, 3.893, 10.274], [4.757, 4.95, 11.646], [10.433, 10.126, 8.562], [4.654, 10.139, 10.489], [8.743, 1.19, 9.775], [9.259, 8.136, 10.356], [3.215, 1.661, 9.661], [8.036, 7.507, 9.451], [9.747, 3.645, 5.383], [7.304, 3.575, 8.476], [9.928, 2.061, 5.763], [5.021, 6.501, 12.011], [0.759, 9.366, 11.757], [4.35, 5.27, 8.792], [6.373, 3.944, 7.182], [2.715, 8.426, 10.459], [0.784, 9.171, 7.55], [3.167, 4.187, 8.672], [1.813, 5.656, 11.735], [0.625, 4.58, 12.047], [6.188, 0.344, 5.653], [8.029, 0.079, 7.498], [1.421, 7.861, 8.236], [0.085, 3.418, 11.02], [2.064, 2.247, 7.424], [4.922, 0.519, 8.005], [5.962, 2.196, 11.814], [10.311, 8.581, 6.413], [8.949, 4.845, 6.164], [3.718, 6.763, 8.871], [1.932, 7.067, 12.565], [9.685, 7.942, 13.08], [8.512, 4.527, 9.015], [4.647, 0.936, 9.543], [1.906, 10.106, 6.867], [2.13, 1.106, 6.291], [8.82, 1.23, 11.402], [5.07, 1.144, 6.505], [5.334, 5.141, 7.523], [4.682, 10.05, 12.106], [6.148, 8.532, 16.445], [5.695, 1.977, 10.224], [7.962, 5.913, 9.578], [7.746, 10.481, 5.892], [3.649, 1.097, 5.707], [9.071, 6.394, 5.659], [5.183, 4.868, 10.096], [5.525, 3.684, 12.33], [9.815, 1.931, 7.392], [0.899, 1.515, 5.292], [5.097, 1.048, 12.637], [9.45, 4.824, 7.721], [9.256, 0.728, 8.331], [8.181, 7.773, 7.819], [7.981, 8.925, 5.453], [3.164, 4.77, 11.896], [7.538, 1.972, 12.051], [8.751, 1.072, 5.175], [2.153, 8.591, 11.954], [6.649, 7.941, 10.215], [1.126, 3.078, 9.845], [4.233, 2.887, 15.023], [7.547, 8.007, 24.045], [9.362, 8.099, 17.703], [9.297, 5.423, 22.946], [5.794, 0.171, 22.944], [0.654, 6.81, 20.274], [5.795, 5.42, 22.947], [9.116, 7.801, 15.846], [3.86, 4.464, 20.364], [8.86, 0.102, 20.765], [9.246, 4.86, 18.754], [9.634, 8.043, 20.502], [2.294, 9.302, 24.414], [10.564, 6.609, 18.374], [0.55, 4.014, 22.467], [2.12, 5.462, 20.901], [0.546, 8.009, 24.046], [2.295, 5.421, 22.95], [0.542, 9.263, 22.462], [2.541, 0.03, 20.85], [9.111, 2.83, 19.834], [4.044, 9.258, 22.46], [0.546, 2.757, 24.048], [7.547, 1.284, 22.656], [2.293, 1.608, 24.471], [2.615, 2.788, 20.624], [9.11, 0.86, 18.896], [1.184, 2.917, 15.194], [7.936, -1.018, 18.496], [9.297, 6.858, 24.473], [6.662, 6.784, 15.175], [5.795, 9.3, 24.416], [3.99, 1.271, 20.1], [0.547, 6.54, 22.656], [9.247, 1.742, 16.905], [8.052, 6.855, 18.702], [9.294, 9.3, 24.42], [1.69, -0.294, 19.032], [9.297, 0.172, 22.945], [4.046, 8.007, 24.044], [8.497, 6.864, 14.192], [2.295, 6.861, 24.474], [6.128, 7.729, 20.471], [5.764, 4.996, 20.887], [7.548, 9.257, 22.46], [4.045, 6.533, 22.658], [4.857, 2.999, 19.445], [9.658, 5.33, 20.724], [0.558, 1.265, 19.557], [4.085, 8.21, 20.386], [0.545, 1.291, 22.653], [7.89, 8.809, 20.455], [2.076, 8.217, 19.784], [7.547, 6.534, 22.657], [9.293, 4.049, 24.417], [6.232, 6.108, 19.099], [8.995, 4.872, 14.48], [4.556, 0.709, 15.755], [5.796, 1.608, 24.47], [4.042, 4.006, 22.464], [0.622, 3.12, 20.432], [5.757, 0.711, 20.917], [7.543, 4.008, 22.462], [4.045, 1.284, 22.656], [5.794, 4.049, 24.42], [4.044, 2.756, 24.047], [9.297, 1.608, 24.473], [2.293, 0.173, 22.942], [7.442, 6.871, 12.538], [5.796, 6.859, 24.47], [7.546, 2.755, 24.045], [2.295, 4.051, 24.427], [8.296, 1.849, 16.101], [1.699, -0.469, 15.587], [5.71, 6.472, 17.144], [4.157, 6.341, 19.441], [6.941, 2.799, 20.386], [8.851, 4.115, 15.488], [0.704, -0.129, 15.088], [5.79, 8.947, 12.497], [9.101, 4.454, 16.658], [1.801, 5.15, 15.036], [3.106, 0.844, 18.34], [6.177, 7.278, 16.251], [10.216, 0.209, 14.59], [6.04, -0.09, 17.58], [8.358, 2.91, 15.179], [7.314, 1.12, 15.946], [4.639, -0.974, 19.141], [7.168, 1.401, 18.684], [1.499, 4.033, 15.114], [4.395, 1.804, 15.375], [0.66, 4.126, 18.824], [7.267, 4.417, 18.865], [10.467, -0.737, 18.032]]}, "notes_on_the_results": {"known_limit": "Where our DFT code holds a lanthanide's 4f shell in the core, it uses pslibrary's PAW files with an added f projector. That projector was set by agreement with VASP, so a repeat in VASP isn't wholly independent. "}, "run_times": ["melt and quench of 2 cells with the learned potential PET-MAD, 64 runs (167 atoms): 2,157 to 5,094 s each on 4 vCPUs (AMD EPYC, Intel Xeon).", "r²SCAN relaxation in our DFT code, 122 runs (167 atoms): 182 to 1,385 s each on 16 vCPUs (AMD EPYC, Intel Xeon).", "HSE06 single point in our DFT code, 4 runs (167 atoms): 470 to 719 s each on 16 vCPUs (AMD EPYC).", "r²SCAN relaxation in our DFT code (167 atoms): 643 s on 16 vCPUs (AMD EPYC)."]}